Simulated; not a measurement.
{"formula": "Ni2Pd6Pt", "space_group": "C2/m", "property": "orbital make-up of the electronic states", "method": {"name": "r²SCAN, with Löwdin's projections of the states", "program": "our DFT code", "known_error": "In our tests on 61 crystals, our DFT code and VASP agreed within 0.05 eV on a centre and 1 point on a share nine times in ten, but another choice of orbitals often changes a share by 10 to 60% of itself, and typically moves a centre by 0.1 eV, or by 0.3 for an early metal's d and 0.7 for a metal's p."}, "notes": ["Our DFT code projects the states on free atoms' orbitals, made orthogonal by Löwdin's method, and our own script averages over energy, so counts and shares are approximate.", "A shell's centre is the mean energy of the middle 80% of its filled states, over all its element's atoms, and its marks are the means around their 10% and 90% points. Its count includes its share of the bonds, so a formally empty shell has one too.", "Energies are from the Fermi level, and states are counted down to −12 eV. A shell may have gaps between its marks, so its centre is a mean and needn't be a level. Weight in a distant band can pull a mark far out, and the centre too.", "Densities of states are of both spins, and are converged to about 5%, except beside narrow peaks and in dips. Those at the Fermi level are averaged over about 0.1 eV, so beside a steep edge they take in its tail.", "The rest of the states lies in shells that aren't named, such as most elements' outer s, or in no orbital, as between the atoms. Most metals' empty p shells aren't projected on, so their neighbours' counts and shares take in part of that weight.", "These states are calculated without spin–orbit coupling, which would split Pt 5d.", "The remaining notes are on the crystal's structure and ground state.", "r²SCAN can give a metal moments that are too large, or that the real one lacks, and can choose the wrong order."], "structure": {"cell": {"a": 8.678, "b": 3.886, "c": 8.079, "beta": 110.29}, "sites": [["Ni", "4i", 0.3406, 0, 0.4434], ["Pd", "4i", 0.0178, 0, 0.3452], ["Pd", "4i", 0.3176, 0, 0.758], ["Pd", "4i", 0.3391, 0, 0.1178], ["Pt", "2a", 0, 0, 0]], "relaxed_in": "r²SCAN", "starting_structure": "a calculated one from the Alexandria database"}, "values": {"filled_shells": {"Ni 3d": {"electrons_per_atom": 8.6, "centre_eV": -2.31, "lower_mark_eV": -4.3, "upper_mark_eV": -0.7}, "Pd 4d": {"electrons_per_atom": 9.3, "centre_eV": -2.79, "lower_mark_eV": -4.9, "upper_mark_eV": -0.7}, "Pt 5d": {"electrons_per_atom": 9.0, "centre_eV": -2.85, "lower_mark_eV": -5.1, "upper_mark_eV": -0.5}}, "states_at_the_fermi_level_per_eV_per_atom": 0.9, "mean_states_per_eV_per_atom_in_ranges_from_the_fermi_level": {"−1.5 to 0 eV": 1.67, "−0.3 to 0 eV": 1.14, "0 to 0.3 eV": 0.73, "0 to 1.5 eV": 0.54}, "shares_at_the_fermi_level_percent": {"Pd 4d": 58, "Ni 3d": 19, "Pt 5d": 14, "the rest": 9}, "states_at_the_fermi_level_per_eV_per_atom_of_its_element": {"Ni 3d": 0.79, "Pd 4d": 0.78, "Pt 5d": 1.12}}, "ground_state": {"method": "r²SCAN", "program": "our DFT code", "energy_above_hull_meV_per_atom": 31, "magnetic_order": "ferromagnetic"}, "notes_on_the_results": {"notes": ["Within 1.5 eV of the Fermi level the density of states, per eV and atom and averaged over about 0.1 eV, is highest (2.01) at the lower end of that range. Within 1.5 eV of the Fermi level it is lowest (0.25) at +1.45 eV."]}, "run_times": {"this_property": ["Our DFT code, r²SCAN single point with density of states, with its SCF unconverged (9 atoms, 11×11×11 k-mesh, 19×19×19 k-mesh for the density of states, spin-polarised): 6.5 min on 16 vCPUs (AMD EPYC).", "Our DFT code, r²SCAN single point with density of states (9 atoms, 11×11×11 k-mesh, 19×19×19 k-mesh for the density of states, spin-polarised): 6.5 min on 32 vCPUs (AMD EPYC).", "Together these used 5.2 vCPU-hours."]}}